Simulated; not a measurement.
{"material": "Pb(111) on W₂C(101) (ζ-Fe₂N structure)", "family": "metal films on conducting carbides and nitrides", "design": {"metal": "Pb(111)", "substrate": "W2C(101)"}, "interface": "Pb(111) on W₂C(101) (ζ-Fe₂N structure)", "metal_structure": "fcc", "model": "A clean film on a clean face, at 0 K. It is strained to a common cell with at least six of its atoms to a layer, and never to a smaller one or a multiple of that, even where the two lattices match, so it usually meets the face at many different sites. The work of adhesion is the work to part them, or twice the metal's surface energy if that is less. The contact angle follows from it by the Young–Dupré equation.", "method": "r²SCAN+rVV10 with PAW at 450 eV, in the DFT code. The learned potential PET-MAD searched for the face's reconstruction and the film's placing, and DFT relaxed the lowest that it found, with the ceramic's lower half held and the film's outer layers rigid. There is no dipole correction. Each material's crystal and surface energy, and an insulator's band edges, were calculated once beforehand, and aren't among this design's timed runs.", "check_against_measurements": {"summary": "The work of adhesion was compared with published wetting, mostly read at second hand (Samsonov 1980, Xiao 1996, Nicholas 1998, Frage 2002, and others). Nearly all is of liquid drops, whose works were divided by 0.78, the median ratio of the liquids' measured tensions to the calculated surface energies. Only six pairs on these crystals were scored, too few for a verdict. Changes between Ag, Cu, Co and Ni on TiN were 0.89 J/m² off, against 1.68 for predicting none. The one change of substrate was 2.7 J/m² off, against a single doubtful angle for Co on ZrN, so the least change is supported only for a change of metal. On TiN and TiC, Ag, Cu, Co and Sn came out 0.5 to 1.2 J/m² too high. Pairs that reacted in the laboratory or were disputed were left out, though some are allowed here, such as Co on TiC. The angle was not scored, and the height is unchecked. Those six are all on the rock salt structure. Two that were found later, Cu on Mo₂C and Ag on Ti₂SnC, were missed by 0.1 and 0.2 J/m². The second was calculated to wet fully, so its value is just twice silver's surface energy. The other structures are unchecked, as are films of Sb, Bi and compounds.", "properties": {"work of adhesion": {"bar": "missed, with an error in a change of 1.30 J/m² where at most 0.45 was allowed, on 4 independent changes where 8 were needed", "least_change_taken_as_resolved": "1.5 J/m²"}}}, "known_limit": "The work to part is the strained film's, while the metal's surface energy is the unstrained one. The contact angle, the cap on the work of adhesion and any interface energy therefore mix the two, and may be biased where the strain changes the film's area by over 5%, as it does in this cell. The size of that bias wasn't calculated.", "warnings": ["To fit the cell, the film is strained by over 7% in one direction, far more than a thick film would hold. The work to part is that strained film's, while the metal's surface energy, which sets the contact angle and caps the work of adhesion, is the unstrained one."], "caution": "Some of these results are doubtful; see the notes after them.", "work_of_adhesion_J_per_m2": 0.93, "work_to_part_J_per_m2": 2.07, "work_to_part_before_sides_relax_J_per_m2": 2.71, "work_to_part_by_PET_MAD_J_per_m2": 1.82, "given_back_as_sides_relax_J_per_m2": {"film": 0.37, "ceramic": 0.28}, "contact_angle_degrees": 0, "metal_surface_energy_J_per_m2": 0.47, "ceramic_surface_energy_mean_of_both_faces_J_per_m2": 3.32, "first_layer_above_highest_ceramic_atom_angstrom": 2.17, "first_layer_to_nearest_ceramic_atom": {"Pb–W": {"least_angstrom": 2.85, "mean_angstrom": 3.09, "film_atoms": 13, "film_atoms_near_the_least": 12, "near_means_within_angstrom": 0.35}, "Pb–C": {"least_angstrom": 2.67, "mean_angstrom": 3.17, "film_atoms": 13, "film_atoms_near_the_least": 6, "near_means_within_angstrom": 0.35}}, "in_the_top_angstrom_of_a_cell_of_the_bare_face": "2 C and 4 W", "area_angstrom2": 127.6, "film_principal_strains": [0.0069, -0.0828], "angle_as_laid_between_film_shortest_in_plane_bond_and_face_shortest_repeat_degrees": 9.4, "k_mesh": [3, 2, 1], "crystals": ["W₂C is indexed in Pbcn, with a = 4.710 Å, b = 6.064 Å, c = 5.195 Å, as DFT relaxed it. It started from the Materials Project's entry mp-2034, which PET-MAD relaxed first."], "structure_relaxed_by_PET_MAD": {"cell_angstrom": [[-7.013, 6.064, 0.0], [-7.013, -12.129, 0.0], [0.0, 0.0, 31.977]], "elements": ["W", "W", "W", "W", "W", "W", "C", "C", "C", "C", "C", "C", "W", "W", "W", "W", "W", "W", "W", "W", "W", "W", "W", "W", "C", "C", "C", "C", "C", "C", "W", "W", "W", "W", "W", "W", "W", "W", "W", "W", "W", "W", "C", "C", "C", "C", "C", "C", "W", "W", "W", "W", "W", "W", "W", "W", "W", "W", "W", "W", "C", "C", "C", "C", "C", "C", "W", "W", "W", "W", "W", "W", "W", "W", "W", "W", "W", "W", "C", "C", "C", "C", "C", "C", "W", "W", "W", "W", "W", "W", "W", "W", "W", "W", "W", "W", "C", "C", "C", "C", "C", "C", "W", "W", "W", "W", "W", "W", "Pb", "Pb", "Pb", "Pb", "Pb", "Pb", "Pb", "Pb", "Pb", "Pb", "Pb", "Pb", "Pb", "Pb", "Pb", "Pb", "Pb", "Pb", "Pb", "Pb", "Pb", "Pb", "Pb", "Pb", "Pb", "Pb", "Pb", "Pb", "Pb", "Pb", "Pb", "Pb", "Pb", "Pb", "Pb", "Pb", "Pb", "Pb", "Pb", "Pb", "Pb", "Pb", "Pb", "Pb", "Pb", "Pb", "Pb", "Pb", "Pb", "Pb", "Pb", "Pb"], "positions_angstrom": [[-6.372, -9.861, 5.741], [-6.372, 2.267, 5.741], [-6.372, -3.797, 5.741], [-6.339, -6.83, 5.764], [-6.339, 5.299, 5.764], [-6.339, -0.765, 5.764], [-8.369, -0.767, 5.712], [-8.369, -6.831, 5.712], [-1.356, -0.767, 5.712], [-4.879, -8.351, 5.5], [-4.879, 3.778, 5.5], [-4.879, -2.286, 5.5], [-10.357, -0.906, 6.175], [-10.357, -6.97, 6.175], [-3.344, -0.906, 6.175], [-10.374, -3.673, 6.168], [-3.362, 2.391, 6.168], [-3.362, -3.673, 6.168], [-8.213, -2.298, 7.194], [-8.213, -8.362, 7.194], [-8.213, 3.766, 7.194], [-8.21, -5.322, 7.227], [-1.197, 0.742, 7.227], [-8.21, 0.742, 7.227], [-10.305, -5.315, 7.456], [-3.292, 0.749, 7.456], [-3.292, -5.315, 7.456], [-8.389, -9.886, 5.686], [-8.389, 2.243, 5.686], [-8.389, -3.821, 5.686], [-12.389, -5.303, 7.699], [-5.376, 0.762, 7.699], [-5.376, -5.303, 7.699], [-5.358, -8.379, 7.8], [-5.358, 3.75, 7.8], [-5.358, -2.315, 7.8], [-10.128, -3.803, 8.934], [-3.115, 2.262, 8.934], [-3.115, -3.803, 8.934], [-10.125, -0.756, 8.939], [-10.125, -6.82, 8.939], [-3.112, -0.756, 8.939], [-8.67, -2.296, 9.224], [-8.67, -8.361, 9.224], [-1.658, -2.296, 9.224], [-5.175, -6.798, 9.216], [-12.188, -6.798, 9.216], [-5.175, -0.734, 9.216], [-7.24, -0.745, 9.477], [-7.24, -6.809, 9.477], [-7.24, 5.319, 9.477], [-7.198, -3.777, 9.523], [-7.198, -9.842, 9.523], [-7.198, 2.287, 9.523], [-5.061, -8.368, 10.668], [-5.066, 3.764, 10.667], [-5.065, -2.301, 10.665], [-12.007, -5.34, 10.735], [-4.999, 0.726, 10.733], [-4.998, -5.34, 10.729], [-7.097, -5.331, 10.95], [-7.095, -11.392, 10.95], [-7.098, 0.732, 10.951], [-10.615, -3.773, 11.023], [-3.604, 2.293, 11.017], [-3.604, -3.773, 11.016], [-9.188, -5.308, 11.25], [-2.174, 0.756, 11.241], [-9.188, 0.753, 11.245], [-9.141, -2.289, 11.274], [-9.141, -8.352, 11.276], [-2.131, -2.286, 11.272], [-6.973, -9.852, 12.4], [-6.981, 2.279, 12.391], [-6.981, -3.785, 12.392], [-6.923, -6.796, 12.488], [-6.933, 5.335, 12.483], [-6.929, -0.73, 12.496], [-9.032, -0.749, 12.73], [-9.032, -6.812, 12.726], [-2.025, -0.745, 12.728], [-5.523, -8.353, 12.755], [-5.532, 3.781, 12.755], [-5.528, -2.284, 12.751], [-4.112, -6.791, 12.95], [-11.124, -6.791, 12.966], [-4.116, -0.719, 12.955], [-11.051, -3.746, 13.108], [-4.054, 2.315, 13.084], [-4.052, -3.752, 13.08], [-8.819, -2.394, 14.03], [-8.779, -8.446, 14.026], [-1.823, -2.399, 14.023], [-8.932, -5.24, 14.099], [-1.932, 0.83, 14.086], [-8.946, 0.828, 14.098], [-7.428, -3.854, 14.581], [-7.437, -9.933, 14.609], [-7.436, 2.205, 14.578], [-10.948, -5.388, 14.527], [-3.932, 0.693, 14.525], [-3.942, -5.385, 14.51], [-12.982, -5.367, 14.644], [-5.965, 0.7, 14.625], [-5.97, -5.37, 14.622], [-6.084, -8.365, 14.757], [-6.126, 3.797, 14.741], [-6.076, -2.307, 14.753], [-11.891, -0.593, 17.153], [-13.716, 2.235, 17.473], [-10.566, 2.631, 16.271], [-13.514, -3.617, 17.51], [-10.493, -3.553, 16.303], [-15.192, -0.721, 16.506], [-12.151, -6.616, 17.327], [-17.66, -3.051, 16.114], [-15.248, -6.887, 16.45], [-13.647, -9.878, 17.445], [-16.53, -4.785, 18.338], [-15.249, -12.892, 16.438], [-19.082, -6.733, 17.176], [-12.252, 0.946, 20.599], [-8.952, -0.654, 19.473], [-12.887, 4.284, 20.172], [-14.996, -0.915, 19.727], [-11.738, -2.325, 20.334], [-15.489, 2.277, 20.656], [-14.406, -4.158, 20.819], [-11.136, -5.701, 20.646], [-17.043, -6.59, 20.868], [-13.923, -7.433, 20.089], [-17.741, -2.897, 20.733], [-16.572, -9.586, 19.446], [-13.572, -10.718, 20.729], [-13.563, 2.177, 23.616], [-10.326, 0.777, 23.616], [-7.09, -0.622, 23.616], [-16.26, 0.311, 23.616], [-13.023, -1.089, 23.616], [-9.787, -2.488, 23.616], [-15.72, -2.955, 23.616], [-12.484, -4.354, 23.616], [-18.418, -4.821, 23.616], [-15.181, -6.22, 23.616], [-11.944, -7.62, 23.616], [-17.878, -8.086, 23.616], [-14.642, -9.486, 23.616], [-11.046, -0.933, 26.477], [-14.822, 3.732, 26.477], [-11.585, 2.332, 26.477], [-13.743, -2.799, 26.477], [-10.506, -4.199, 26.477], [-14.282, 0.466, 26.477], [-13.203, -6.065, 26.477], [-16.979, -1.4, 26.477], [-15.9, -7.931, 26.477], [-12.664, -9.33, 26.477], [-16.44, -4.665, 26.477], [-15.361, -11.196, 26.477], [-19.137, -6.531, 26.477]]}, "structure_relaxed_by_DFT": {"cell_angstrom": [[-7.013, 6.064, 0.0], [-7.013, -12.129, 0.0], [0.0, 0.0, 31.977]], "elements": ["W", "W", "W", "W", "W", "W", "C", "C", "C", "C", "C", "C", "W", "W", "W", "W", "W", "W", "W", "W", "W", "W", "W", "W", "C", "C", "C", "C", "C", "C", "W", "W", "W", "W", "W", "W", "W", "W", "W", "W", "W", "W", "C", "C", "C", "C", "C", "C", "W", "W", "W", "W", "W", "W", "W", "W", "W", "W", "W", "W", "C", "C", "C", "C", "C", "C", "W", "W", "W", "W", "W", "W", "W", "W", "W", "W", "W", "W", "C", "C", "C", "C", "C", "C", "W", "W", "W", "W", "W", "W", "W", "W", "W", "W", "W", "W", "C", "C", "C", "C", "C", "C", "W", "W", "W", "W", "W", "W", "Pb", "Pb", "Pb", "Pb", "Pb", "Pb", "Pb", "Pb", "Pb", "Pb", "Pb", "Pb", "Pb", "Pb", "Pb", "Pb", "Pb", "Pb", "Pb", "Pb", "Pb", "Pb", "Pb", "Pb", "Pb", "Pb", "Pb", "Pb", "Pb", "Pb", "Pb", "Pb", "Pb", "Pb", "Pb", "Pb", "Pb", "Pb", "Pb", "Pb", "Pb", "Pb", "Pb", "Pb", "Pb", "Pb", "Pb", "Pb", "Pb", "Pb", "Pb", "Pb"], "positions_angstrom": [[-6.372, -9.861, 5.741], [-6.372, 2.267, 5.741], [-6.372, -3.797, 5.741], [-6.339, -6.83, 5.764], [-6.339, 5.299, 5.764], [-6.339, -0.765, 5.764], [-8.369, -0.767, 5.712], [-8.369, -6.831, 5.712], [-1.356, -0.767, 5.712], [-4.879, -8.351, 5.5], [-4.879, 3.778, 5.5], [-4.879, -2.286, 5.5], [-10.357, -0.906, 6.175], [-10.357, -6.97, 6.175], [-3.344, -0.906, 6.175], [-10.374, -3.673, 6.168], [-3.362, 2.391, 6.168], [-3.362, -3.673, 6.168], [-8.213, -2.298, 7.194], [-8.213, -8.362, 7.194], [-8.213, 3.766, 7.194], [-8.21, -5.322, 7.227], [-1.197, 0.742, 7.227], [-8.21, 0.742, 7.227], [-10.305, -5.315, 7.456], [-3.292, 0.749, 7.456], [-3.292, -5.315, 7.456], [-8.389, -9.886, 5.686], [-8.389, 2.243, 5.686], [-8.389, -3.821, 5.686], [-12.389, -5.303, 7.699], [-5.376, 0.762, 7.699], [-5.376, -5.303, 7.699], [-5.358, -8.379, 7.8], [-5.358, 3.75, 7.8], [-5.358, -2.315, 7.8], [-10.128, -3.803, 8.934], [-3.115, 2.262, 8.934], [-3.115, -3.803, 8.934], [-10.125, -0.756, 8.939], [-10.125, -6.82, 8.939], [-3.112, -0.756, 8.939], [-8.67, -2.296, 9.224], [-8.67, -8.361, 9.224], [-1.658, -2.296, 9.224], [-5.175, -6.798, 9.216], [-12.188, -6.798, 9.216], [-5.175, -0.734, 9.216], [-7.24, -0.745, 9.477], [-7.24, -6.809, 9.477], [-7.24, 5.319, 9.477], [-7.198, -3.777, 9.523], [-7.198, -9.842, 9.523], [-7.198, 2.287, 9.523], [-5.04, -8.368, 10.67], [-5.045, 3.766, 10.666], [-5.043, -2.298, 10.672], [-11.999, -5.341, 10.737], [-4.99, 0.723, 10.733], [-4.987, -5.339, 10.732], [-7.082, -5.313, 10.951], [-7.084, -11.376, 10.951], [-7.084, 0.747, 10.949], [-10.599, -3.777, 11.03], [-3.588, 2.29, 11.021], [-3.585, -3.773, 11.026], [-9.168, -5.314, 11.226], [-2.155, 0.75, 11.226], [-9.168, 0.749, 11.226], [-9.146, -2.263, 11.265], [-9.141, -8.334, 11.269], [-2.134, -2.258, 11.263], [-6.991, -9.815, 12.394], [-6.996, 2.312, 12.387], [-6.989, -3.75, 12.391], [-6.936, -6.773, 12.47], [-6.938, 5.36, 12.473], [-6.94, -0.71, 12.474], [-9.02, -0.716, 12.719], [-9.018, -6.783, 12.716], [-2.012, -0.715, 12.715], [-5.53, -8.322, 12.73], [-5.532, 3.807, 12.732], [-5.531, -2.255, 12.742], [-4.106, -6.755, 12.911], [-11.111, -6.757, 12.914], [-4.11, -0.684, 12.926], [-11.05, -3.716, 13.082], [-4.047, 2.341, 13.056], [-4.047, -3.722, 13.064], [-8.856, -2.364, 14.009], [-8.808, -8.412, 14.018], [-1.848, -2.363, 14.0], [-8.934, -5.213, 14.097], [-1.93, 0.844, 14.091], [-8.946, 0.846, 14.104], [-7.441, -3.811, 14.552], [-7.444, -9.896, 14.592], [-7.447, 2.234, 14.548], [-10.938, -5.387, 14.5], [-3.902, 0.69, 14.523], [-3.93, -5.383, 14.49], [-12.968, -5.322, 14.561], [-5.939, 0.739, 14.561], [-5.955, -5.321, 14.561], [-6.074, -8.367, 14.719], [-6.101, 3.755, 14.704], [-6.066, -2.316, 14.732], [-11.861, -0.604, 17.027], [-13.571, 2.262, 17.447], [-10.469, 2.685, 16.262], [-13.556, -3.569, 17.439], [-10.409, -3.527, 16.337], [-15.164, -0.667, 16.432], [-12.048, -6.469, 17.205], [-17.662, -3.02, 16.09], [-15.122, -6.888, 16.399], [-13.558, -9.887, 17.398], [-16.489, -4.785, 18.248], [-15.216, -12.906, 16.381], [-19.032, -6.694, 17.086], [-12.275, 0.92, 20.532], [-8.978, -0.609, 19.404], [-12.902, 4.276, 20.07], [-15.025, -0.872, 19.63], [-11.739, -2.338, 20.137], [-15.48, 2.294, 20.606], [-14.346, -4.207, 20.699], [-11.114, -5.716, 20.604], [-17.074, -6.549, 20.747], [-13.907, -7.42, 19.94], [-17.692, -2.896, 20.649], [-16.567, -9.526, 19.384], [-13.539, -10.708, 20.645], [-13.58, 2.157, 23.451], [-10.343, 0.757, 23.451], [-7.107, -0.642, 23.451], [-16.277, 0.291, 23.451], [-13.041, -1.109, 23.451], [-9.804, -2.508, 23.451], [-15.738, -2.975, 23.451], [-12.501, -4.374, 23.451], [-18.435, -4.841, 23.451], [-15.198, -6.24, 23.451], [-11.962, -7.64, 23.451], [-17.896, -8.106, 23.451], [-14.659, -9.506, 23.451], [-11.063, -0.953, 26.311], [-14.839, 3.712, 26.311], [-11.602, 2.312, 26.311], [-13.76, -2.819, 26.311], [-10.523, -4.219, 26.311], [-14.299, 0.446, 26.311], [-13.22, -6.085, 26.311], [-16.996, -1.42, 26.311], [-15.918, -7.951, 26.311], [-12.681, -9.35, 26.311], [-16.457, -4.685, 26.311], [-15.378, -11.216, 26.311], [-19.154, -6.551, 26.311]]}, "work_of_adhesion_is_capped": "The calculated work to part is larger than the metal's own work of cohesion, so the work of adhesion is the latter. The work to part is the interface's, and a margin of under about 0.1 J/m² doesn't settle which would break first.", "notes_on_the_results": {"warnings": ["The first layer's atoms have moved sideways against one another by 1.1 Å in rms, so that layer has turned or rearranged under the rest of the film, and the results are for that structure. In PET-MAD this placing takes 1.82 J/m² to part, against a median of 1.81 for all 16.", "The first layer has been pulled out of shape. For 1 of its 13 Pb, the nearest atom of the film's other layers is 4.56 Å away, against 3.41 Å as it was laid. Parting the film just behind that layer wasn't calculated.", "Relaxed from where they part, the two sides would give 2.14 J/m². The work to part is less, since a side lies lower when it's relaxed as it was first made.", "In every placing that PET-MAD tried, some atom left its layer, so this interface is not abrupt."]}, "run_times": ["search of a film's placings with PET-MAD (160 atoms): 250 s on 16 vCPUs (AMD EPYC).", "r²SCAN+rVV10 relaxation of a slab, 6 runs (52 to 160 atoms): 70 to 1,194 s each on 16 vCPUs (AMD EPYC, Intel Xeon)."]}